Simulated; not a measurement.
{"formula": "Cu2ZnHfS4", "space_group": "I-42m", "property": "Raman spectrum", "method": {"name": "harmonic modes at Γ, from force constants, Born charges and Raman tensors by perturbation theory in r²SCAN, with Placzek's formula for a powder's areas at 532 nm and 300 K, off resonance", "program": "The DFT code, with our own scripts for the modes, their symmetries and their areas", "known_error": "In our tests on 40 insulators, half of 110 measured Raman lines were met within 1.4%, and nine in ten within 7%; the line of largest area was the one that is measured strongest in 8 of 10 crystals (whose spectra we took from memory), and no efficiency was set against a measured one."}, "notes": ["Strongest means of largest area. Widths aren't calculated, and a narrow line may stand taller.", "Only a few kinds of bond are examined in naming a mode's motion, so it may also stretch others.", "Polar modes are given at their transverse frequencies, with only the Raman area that is scattered within about 15 cm⁻¹ of those. Their longitudinal and oblique waves scatter at other frequencies, and are left out of the lines, the total and the shares.", "Copper's filled 3d levels lie too high in r²SCAN, which often makes the gap far too narrow, so the electrons' response may be several times too large.", "Stability away from Γ wasn't calculated.", "The values leave out spin–orbit coupling.", "The remaining notes are on the crystal's structure and ground state.", "r²SCAN puts Cu's and Ag's filled d levels too high, so such a compound's gap is typically 0.6 to 1.1 eV too narrow, and can close."], "caution": "Some of these results are doubtful; see the notes after them.", "values": {"lines_allowed_by_symmetry": 14, "strongest_line_cm-1": 373, "strongest_line_percent_of_area": 33, "strongest_line_efficiency_1e-9_per_cm_per_sr": 1500, "total_efficiency_1e-9_per_cm_per_sr": 4600, "lines": [{"frequency_cm-1": 67, "symmetry": "E", "area_percent_of_strongest": 28, "kinetic_energy_and_motion": "Cu 51%, Hf 28%, S 16%"}, {"frequency_cm-1": 68, "symmetry": "B1", "area_percent_of_strongest": "<1", "kinetic_energy_and_motion": "Cu 89%"}, {"frequency_cm-1": 81, "symmetry": "B2", "area_percent_of_strongest": 4, "kinetic_energy_and_motion": "Hf 45%, Zn 31%"}, {"frequency_cm-1": 90, "symmetry": "E", "area_percent_of_strongest": 12, "kinetic_energy_and_motion": "Cu 48%, Zn 30%, S 15%"}, {"frequency_cm-1": 142, "symmetry": "B2", "area_percent_of_strongest": 8, "kinetic_energy_and_motion": "Cu 62%, Zn 31%"}, {"frequency_cm-1": 153, "symmetry": "E", "area_percent_of_strongest": 3, "kinetic_energy_and_motion": "Cu 50%, Zn 36%"}, {"frequency_cm-1": 243, "symmetry": "E", "area_percent_of_strongest": 80, "kinetic_energy_and_motion": "S 74%, Cu 23%; stretches Cu–S"}, {"frequency_cm-1": 269, "symmetry": "B2", "area_percent_of_strongest": "<1", "kinetic_energy_and_motion": "S 70%, Zn 25%; stretches Zn–S"}, {"frequency_cm-1": 287, "symmetry": "E", "area_percent_of_strongest": "<1", "kinetic_energy_and_motion": "S 83%; stretches Zn–S"}, {"frequency_cm-1": 288, "symmetry": "B1", "area_percent_of_strongest": 18, "kinetic_energy_and_motion": "S 89%; stretches Cu–S"}, {"frequency_cm-1": 299, "symmetry": "A1", "area_percent_of_strongest": 33, "kinetic_energy_and_motion": "S 100%; stretches Zn–S"}, {"frequency_cm-1": 344, "symmetry": "E", "area_percent_of_strongest": 10, "kinetic_energy_and_motion": "S 83%, Hf 17%"}, {"frequency_cm-1": 361, "symmetry": "B2", "area_percent_of_strongest": 3, "kinetic_energy_and_motion": "S 86%"}, {"frequency_cm-1": 373, "symmetry": "A1", "area_percent_of_strongest": 100, "kinetic_energy_and_motion": "S 100%"}], "optical_modes_by_where_symmetry_allows_them": {"Raman": "2A1 + 2B1", "Raman and infrared": "4B2 + 6E", "neither Raman nor infrared": "A2"}, "mean_electronic_permittivity": 7.48}, "structure": {"cell": {"a": 5.451, "c": 10.617}, "sites": [["Cu", "4d", 0, 0.5, 0.25], ["Zn", "2a", 0, 0, 0], ["Hf", "2b", 0, 0, 0.5], ["S", "8i", 0.2445, 0.2445, 0.1306]], "relaxed_in": "r²SCAN", "starting_structure": "a calculated one from the Alexandria database"}, "ground_state": {"method": "r²SCAN", "program": "dft", "energy_above_hull_meV_per_atom": 69, "magnetic_order": "none"}, "notes_on_the_results": {"notes": ["The line at 243 cm⁻¹ is 80% as strong as the strongest, so a small error could make them change places.", "In the vibration at 373 cm⁻¹, with the largest move of an atom taken as 0.1 Å, the first-order changes of length include +0.03 Å for Cu–S (2.31 Å long), +0.03 Å for Zn–S (2.34 Å long) and −0.10 Å for Hf–S (2.41 Å long).", "With a least direct gap of only 1.47 eV in r²SCAN, the Raman strengths are rough, and in our test a gap of 1.2 eV gave ZnO the wrong strongest line. They grow fast as a gap narrows, so any error in the gap shows in them, and a laser of 2.33 eV that is near the real gap, or above it, gives other strengths, by resonance."]}, "run_times": {"this_property": ["r²SCAN DFPT Γ-point phonons, permittivity and Born charges with their ground state (8 atoms, 147 k-points, further k-points of its own for the field's response): 17 s on 16 vCPUs (AMD EPYC).", "r²SCAN DFPT Raman tensors and χ⁽²⁾ with their ground state (8 atoms, 5×5×5 k-mesh, further k-points of its own for the field's response): 49 s on 16 vCPUs (Intel Xeon).", "Together these used 18 vCPU-minutes."]}}